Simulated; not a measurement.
{"material": "amorphous Si₇₇Ca₂₃ oxynitride with 77% N", "family": "silicate glasses and oxynitrides", "design": {"base": "Si", "second": "Ca", "second_percent": 23, "third": null, "third_percent": 0, "fourth": null, "fourth_percent": 0, "nitrogen": 77}, "nominal_atomic_percent": {"Ca": 10.1, "N": 43.2, "O": 12.9, "Si": 33.8}, "method": "One cell of this glass, which learned potentials quenched from the melt and DFT then relaxed. One cell's values scatter about the glass's. Springs kept the hot anions from pairing. So fast a quench leaves more disorder than a real glass has, and the composition may really crystallise or unmix. VASP then calculated the cells in r²SCAN+rVV10 at one k-point, without spin. A cell counts as relaxed if no force is over 0.15 eV/Å. A learned potential proposes how the ions follow a strain or a field, and directions in which it slides are pinned. That can leave one cell's modulus a fifth too high. The moduli are Voigt's averages, an upper bound. Neighbours are counted within 1.32 times the cation's usual distance to its three nearest anions, and their means are over the cations. The mean bond length averages each kind of bond's median. The formation energy is from the elements' crystals and molecules, whose runs had their own cutoff and k-meshes, with no correction. The electrons' responses are plain r²SCAN's. The spectrum is of independent electrons on a finer mesh, with the empty bands raised by HSE06's shift. Tauc's line is fitted where α is 30,000 to 200,000 per cm, and no gap is given where it ends well below the cells' lowest transitions. The index is at 633 nm, from ε∞ in a finite field, with that spectrum's dispersion.", "check_against_measurements": {"summary": "Against measurements on dense films and bulk glasses of oxides and oxynitrides, this method's mean error, and its root-mean-square error in a change, were: density 1% low and 5% (45 cases); Young's modulus 18% low and 21% (29 cases); index 1% high and 3% (34 cases); dielectric constant κ 3% low and 37% (76 cases); Tauc gap 13% low and 23% (31 cases, and 1 with no value). Over amorphous materials of all sorts, they were 1% high and 2% for 50 bond lengths, and 1% high and 13% for 53 coordination numbers. No formation energy or thermal conductivity was compared.", "properties": {"density": {"bar": "met", "least_change_taken_as_resolved": "12%"}, "Young's modulus": {"bar": "missed, with an error in a change of 21% (23% among films), against a bar of 11% and 64% for predicting no change", "least_change_taken_as_resolved": "26%"}, "refractive index": {"bar": "missed, with an error in a change of 4.1% among films, against a bar of 3.5% and 19% for predicting no change", "least_change_taken_as_resolved": "7%"}, "dielectric constant κ": {"bar": "missed, with an error in a change of 37% (45% among films), against a bar of 15% and 90% for predicting no change", "least_change_taken_as_resolved": "45%"}, "Tauc gap": {"bar": "missed, with an error in a change of 23%, against a bar of 9% and 39% for predicting no change", "least_change_taken_as_resolved": "26%"}, "mean bond length": {"bar": "missed, with an error in a change of 2.7% among films, against a bar of 2% and 22% for predicting no change", "least_change_taken_as_resolved": "4%"}, "mean coordination number": {"bar": "missed, with an error in a change of 13% (15% among films), against a bar of 10% and 69% for predicting no change", "least_change_taken_as_resolved": "17%"}}}, "atoms_in_the_cell": {"Ca": 10, "N": 44, "O": 12, "Si": 34}, "density_g_per_cm3": 3.008, "youngs_modulus_gpa": 154.447, "mean_coordination": 4.5, "mean_bond_length_angstrom": 1.962, "formation_energy_ev_per_atom": -1.593, "bulk_modulus_gpa": 121.187, "shear_modulus_gpa": 59.975, "failures": [], "structure_from_the_learned_potential": {"cubic_cell_side_angstrom": 10.61, "positions_angstrom": {"Ca": [[9.226, 5.656, 10.013], [1.794, 3.17, 7.307], [9.017, 9.094, 10.364], [3.788, 8.297, 3.795], [0.947, 6.377, 7.409], [7.077, 8.922, 2.437], [5.103, 0.088, 9.062], [8.282, 8.368, 6.418], [4.384, 1.021, 1.692], [9.883, 2.506, 5.289]], "N": [[1.329, 3.908, 4.088], [9.843, 5.461, 2.967], [0.934, 7.376, 2.44], [3.52, 10.244, 7.102], [3.046, 7.976, 8.934], [5.053, 5.326, 1.72], [9.02, 2.08, 7.333], [0.922, 8.807, 6.992], [4.738, 5.921, 7.845], [8.419, 2.451, 3.453], [3.17, 2.001, 5.673], [3.036, 5.914, 3.385], [5.22, 3.236, 7.372], [3.024, 7.005, 0.766], [0.87, 8.759, 10.568], [8.015, 4.323, 8.374], [10.193, 4.514, 6.995], [7.732, 4.634, 1.369], [5.21, 6.106, 4.814], [10.567, 3.464, 9.634], [10.057, 8.524, 4.557], [10.46, 0.702, 3.542], [3.516, 7.8, 6.198], [1.54, 4.759, 1.293], [7.559, 6.89, 3.337], [6.293, 2.62, 1.427], [0.979, 6.747, 5.008], [7.95, 10.262, 4.348], [2.823, 4.075, 9.196], [0.912, 0.978, 6.675], [9.304, 10.161, 8.276], [2.013, 9.924, 4.66], [2.605, 1.597, 3.006], [0.943, 6.143, 9.698], [9.521, 9.304, 2.049], [5.64, 4.075, 9.751], [2.822, 5.082, 6.167], [8.9, 1.379, 0.753], [4.299, 3.562, 4.175], [7.804, 6.046, 5.936], [5.509, 9.513, 5.117], [10.594, 2.804, 1.797], [1.746, 10.0, 1.846], [7.08, 1.679, 9.206]], "O": [[8.504, 7.113, 0.832], [7.064, 0.107, 6.961], [5.456, 8.592, 7.892], [0.818, 1.058, 10.504], [1.591, 10.21, 8.788], [6.676, 4.379, 3.817], [5.405, 7.18, 10.168], [5.08, 8.138, 2.009], [9.142, 6.841, 8.016], [5.969, 1.64, 5.191], [3.393, 0.138, 10.486], [6.47, 0.019, 0.624]], "Si": [[1.911, 7.444, 10.14], [6.928, 5.919, 4.559], [6.662, 0.137, 5.294], [1.493, 4.595, 10.111], [1.019, 8.553, 5.297], [6.084, 4.274, 0.773], [4.625, 9.056, 6.431], [4.366, 4.379, 8.592], [2.758, 2.791, 4.124], [9.527, 3.434, 8.132], [9.432, 9.888, 3.669], [4.62, 5.106, 3.472], [9.493, 1.696, 2.461], [1.549, 0.333, 3.221], [7.224, 1.449, 0.377], [0.474, 4.211, 2.527], [7.392, 3.437, 2.662], [2.414, 0.489, 6.007], [4.124, 6.181, 6.226], [6.631, 3.296, 8.543], [2.437, 9.079, 7.809], [2.031, 5.404, 4.733], [2.135, 6.226, 1.953], [8.703, 5.488, 7.17], [1.805, 10.364, 0.037], [0.277, 10.373, 7.687], [8.361, 6.093, 2.111], [10.375, 2.218, 0.217], [8.193, 0.82, 7.962], [4.81, 2.684, 5.689], [4.669, 7.358, 8.722], [0.513, 8.82, 1.661], [4.699, 6.934, 1.032], [10.447, 6.953, 3.714]]}}, "structure_relaxed_by_dft": {"cubic_cell_side_angstrom": 10.61, "positions_angstrom": {"Ca": [[9.239, 5.658, 10.005], [1.791, 3.184, 7.299], [9.008, 9.1, 10.376], [3.773, 8.297, 3.795], [0.942, 6.386, 7.407], [7.076, 8.909, 2.442], [5.077, 0.15, 9.03], [8.305, 8.379, 6.432], [4.381, 0.909, 1.715], [9.89, 2.49, 5.283]], "N": [[1.332, 3.909, 4.091], [9.844, 5.464, 2.972], [0.947, 7.372, 2.445], [3.519, 10.258, 7.105], [3.048, 7.989, 8.943], [5.062, 5.347, 1.721], [9.011, 2.081, 7.32], [0.926, 8.822, 6.994], [4.733, 5.939, 7.852], [8.405, 2.429, 3.454], [3.175, 2.005, 5.673], [3.042, 5.913, 3.389], [5.222, 3.246, 7.373], [3.023, 6.999, 0.761], [0.866, 8.757, 10.566], [8.02, 4.33, 8.372], [10.2, 4.509, 6.996], [7.731, 4.621, 1.374], [5.214, 6.109, 4.821], [10.569, 3.462, 9.635], [10.073, 8.522, 4.556], [10.461, 0.694, 3.54], [3.51, 7.81, 6.19], [1.543, 4.749, 1.296], [7.552, 6.881, 3.328], [6.279, 2.61, 1.427], [0.986, 6.744, 5.015], [7.955, 10.245, 4.355], [2.826, 4.059, 9.194], [0.91, 0.987, 6.678], [9.299, 10.169, 8.284], [2.008, 9.93, 4.665], [2.605, 1.596, 3.003], [0.955, 6.136, 9.69], [9.531, 9.291, 2.054], [5.648, 4.087, 9.75], [2.825, 5.089, 6.177], [8.893, 1.382, 0.744], [4.305, 3.563, 4.174], [7.822, 6.061, 5.93], [5.484, 9.536, 5.095], [10.588, 2.803, 1.803], [1.756, 9.997, 1.845], [7.082, 1.688, 9.201]], "O": [[8.499, 7.102, 0.823], [7.062, 0.093, 6.959], [5.452, 8.611, 7.887], [0.814, 1.057, 10.515], [1.582, 10.218, 8.795], [6.677, 4.382, 3.816], [5.407, 7.193, 10.173], [5.063, 8.157, 2.017], [9.164, 6.838, 8.016], [5.982, 1.645, 5.201], [3.394, 0.132, 10.479], [6.472, 0.008, 0.606]], "Si": [[1.911, 7.444, 10.14], [6.929, 5.921, 4.562], [6.66, 0.135, 5.291], [1.499, 4.588, 10.118], [1.029, 8.549, 5.303], [6.078, 4.273, 0.777], [4.619, 9.07, 6.421], [4.371, 4.387, 8.596], [2.766, 2.79, 4.117], [9.526, 3.426, 8.133], [9.437, 9.878, 3.671], [4.634, 5.108, 3.474], [9.488, 1.689, 2.458], [1.55, 0.331, 3.22], [7.216, 1.451, 0.369], [0.469, 4.205, 2.533], [7.381, 3.42, 2.662], [2.411, 0.495, 6.007], [4.128, 6.189, 6.231], [6.632, 3.304, 8.541], [2.438, 9.089, 7.818], [2.037, 5.402, 4.739], [2.144, 6.219, 1.954], [8.709, 5.486, 7.165], [1.799, 10.362, 0.033], [0.271, 10.386, 7.695], [8.359, 6.08, 2.111], [10.37, 2.219, 0.22], [8.186, 0.825, 7.962], [4.815, 2.69, 5.688], [4.671, 7.376, 8.727], [0.524, 8.812, 1.663], [4.697, 6.944, 1.035], [10.456, 6.955, 3.717]]}}, "run_times": ["melt and quench on the learned potential PET-MAD-S 1.6 (with VASP's single points, to correct its pressure), 6 runs (98 to 100 atoms): 5,910 to 9,166 s each on 4 vCPUs (AMD EPYC).", "r²SCAN+rVV10 relaxation in VASP, 6 runs (98 to 100 atoms): 318 to 1,399 s each on 16 vCPUs (AMD EPYC).", "r²SCAN response to a field in VASP, 4 runs (98 to 100 atoms): 825 to 1,577 s each on 16 vCPUs (AMD EPYC, Intel Xeon).", "r²SCAN+rVV10 force constants in VASP, 4 runs (98 to 100 atoms): 521 to 754 s each on 16 vCPUs (AMD EPYC, Intel Xeon).", "r²SCAN+rVV10 elastic constants in VASP, 6 runs (98 to 100 atoms): 565 to 1,068 s each on 16 vCPUs (AMD EPYC, Intel Xeon).", "HSE06 levels in VASP, 4 runs (98 to 100 atoms): 97 to 161 s each on 16 vCPUs (AMD EPYC, Intel Xeon).", "r²SCAN optical spectrum in VASP, 4 runs (98 to 100 atoms): 511 to 662 s each on 16 vCPUs (AMD EPYC, Intel Xeon)."]}